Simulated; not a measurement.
{"formula": "Cr2N", "space_group": "P-31m", "property": "relaxed structure and ground state", "method": {"name": "RPBE", "program": "dft", "in_general": "The crystal is relaxed with density functional theory in a plane-wave PAW code, using RPBE, a GGA functional, with spin. DFT starts from a learned potential's guess (PET-MAD or PET-OMat) where that lies near the starting structure, and from the starting structure too where the guess goes far. A few collinear magnetic orders are tried wherever a moment survives, and the relaxation keeps the starting symmetry unless such an order lowers it. All this is at 0 K, for perfectly ordered crystals, without zero-point energy, spin–orbit coupling, a Hubbard U or long-range dispersion forces."}, "structure": {"cell": {"a": 4.824, "c": 4.526}, "sites": [["Cr", "6k", 0.3342, 0, 0.2458], ["N", "1a", 0, 0, 0], ["N", "2d", "1/3", "2/3", 0.5]], "relaxed_in": "RPBE", "starting_structure": "a measured one from the Crystallography Open Database", "before_relaxation": {"space_group": "P-31m", "cell": {"a": 4.811, "c": 4.477}, "sites": [["Cr", "6k", 0.333, 0, 0.2491], ["N", "1a", 0, 0, 0], ["N", "2d", "1/3", "2/3", 0.5]]}}, "values": {"volume_Å3_per_atom": 10.13, "density_g_per_cm3": 6.45, "formation_energy_eV_per_atom": -0.275, "band_gap_eV": 0.0, "magnetic_order": "antiferromagnetic", "net_spin_moment_μB_per_formula_unit": 0.0, "largest_atomic_spin_moment_μB": 1.31}, "measured": ["Measured at an unlisted temperature: a = 4.811 Å and c = 4.477 Å (Cabana et al., Inorganic Chemistry, 2004; COD 4311894). The relaxed volume is 1.6% larger. In the measured cell, the relaxed fractional coordinates put every atom within 0.02 Å of its measured place."], "notes_on_the_results": {"notes": ["Relaxed Cr₂N: space group P-31m, 9 atoms in the primitive cell, 10.13 Å³ per atom, 6.45 g/cm³", "Neighbours: Cr has 3 N (1 at 1.96 and 2 at 1.98 Å) and 12 Cr at 2.74 to 2.81 Å. N1 has 6 Cr at 1.96 Å [NCr₆ octahedron]. N2 has 6 Cr at 1.98 Å [NCr₆ octahedron].", "Formation energy: −0.275 eV per atom, from antiferromagnetic bcc Cr (space group Im-3m) and N₂ molecules.", "Magnetism: antiferromagnetic, with no net moment. Spins are opposed in 2/3 of the Cr–Cr pairs at 2.75 Å and in 2/3 at 2.79 Å. The spins form alternating (100) layers, 1.4 Å apart. The pairs that N bridges at over 140° are Cr–N–Cr at 3.92 Å (180°) and 3.95 Å (180°), all parallel. The moments within atomic spheres, whose radii are about 0.4 of each atom's shortest bond and so grow with it, are Cr ±1.31 and ±1.15; N1 ±0.06; N2 ±0.05 μB.", "This is the lowest state found from 27 collinear starts. On one structure close to the final one, rougher runs with fewer k-points give the states these energies in meV per Cr, by the share of pairs that are opposed: this order (2/3 of other Cr–Cr at 2.74 Å, 2/3 of bridged Cr–Cr at 2.75 Å, 2/3 of Cr–Cr at 2.79 Å, none of bridged Cr–Cr at 3.92 Å and none at 3.95 Å), −51; none of other Cr–Cr at 2.74 Å, 2/3 of bridged Cr–Cr at 2.75 Å, 59% of Cr–Cr at 2.79 Å, none of bridged Cr–Cr at 3.92 Å and 2/3 at 3.95 Å (0.8 to 1.0 μB on Cr), −22; all of other Cr–Cr at 2.74 Å, 1/3 of bridged Cr–Cr at 2.75 Å, 63% of Cr–Cr at 2.79 Å, all of bridged Cr–Cr at 3.92 Å and 1/3 at 3.95 Å (0.7 to 0.9 μB on Cr), −2.9; parallel (0.4 μB on Cr), 0. With each relaxed and with the full k-points, this state lies 35 meV per Cr below the state without moments. The list leaves out further states, from −0.9 up.", "This order strains the crystal by up to 0.9% and shifts atoms by up to 0.06 Å, which is averaged out in the structure above.", "Band gap (RPBE): none, so it is a metal. The density of states at the Fermi level, averaged over about 0.1 eV, is 0.69 per eV per atom."]}, "run_times": {"this_calculation": ["RPBE single point, 19 runs: from 8 s (9 atoms, 8×8×8 k-mesh, light settings) to 64 s (9 atoms, 8×8×8 k-mesh, spin-polarised, light settings) on 4 vCPUs, summing to 8.2 min.", "RPBE single point, 6 runs (spin-polarised): from 6 s to 33 s (both of those: 18 atoms, 256 k-points, light settings) on 16 vCPUs, summing to 1.9 min.", "RPBE relaxation, 7 runs (spin-polarised): from 8 s (9 atoms, 8×8×8 k-mesh, 7 steps) to 34 s (18 atoms, 224 k-points, 10 steps) on 16 vCPUs, summing to 2.1 min.", "RPBE single point, 6 runs (9 atoms, spin-polarised): from 36 s (5×5×5 k-mesh) to 5.0 min (8×8×8 k-mesh, light settings) on 4 vCPUs, summing to 14 min.", "RPBE single point, 4 runs (spin-polarised): from 11 s (18 atoms, 256 k-points, light settings) to 55 s (9 atoms, 8×8×8 k-mesh, light settings) on 16 vCPUs (AMD EPYC), summing to 2.1 min.", "RPBE single point with band energies (18 atoms, 480 k-points, bands at 360 k-points, spin-polarised): 29 s on 16 vCPUs (AMD EPYC).", "Together these used 3.2 vCPU-hours."]}}